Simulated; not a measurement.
{"formula": "Sr3Ta4O12", "space_group": "Im-3", "property": "electric field gradients and quadrupole couplings", "method": {"name": "r²SCAN", "program": "dft", "known_error": "In our tests on 74 crystals, 83 quadrupole couplings of various elements lay typically 10% from the measured ones, and within 25% four times in five, though small ones can be far off."}, "notes": ["The gradients are for atoms at rest. Vzz is the tensor's principal value of largest size. A coupling is the size of eQVzz/h, for the isotope's tabulated quadrupole moment Q (Stone, IAEA, INDC(NDS)-0833, 2021).", "Spin–orbit coupling is left out, which can move the gradients at and beside Ta. In our tests it moved some heavy elements' by next to nothing, and Bi's in Bi₂Se₃ by over half."], "caution": "Some of these results are doubtful; see the notes after them.", "structure": {"cell": {"a": 7.988}, "sites": [["Sr", "6b", 0, 0.5, 0.5], ["Ta", "8c", 0.25, 0.25, 0.25], ["O", "24g", 0, 0.2496, 0.2619]], "relaxed_in": "r²SCAN", "starting_structure": "a calculated one from the Alexandria database"}, "values": {"sites": {"Sr": {"Vzz_1e21_V_per_m2": -1.93, "asymmetry": 0.06, "isotope": "87Sr", "quadrupole_coupling_size_MHz": 14.2, "highest_NQR_line_MHz": 2.37}, "Ta": {"Vzz_1e21_V_per_m2": 10.1, "asymmetry": 0.0, "isotope": "181Ta", "quadrupole_coupling_size_MHz": 775, "highest_NQR_line_MHz": 166}, "O": {"Vzz_1e21_V_per_m2": -1.2, "asymmetry": 0.73, "Vzz_axis": "along ⟨110⟩", "isotope": "17O", "quadrupole_coupling_size_MHz": 0.742, "highest_NQR_line_MHz": 0.205}}}, "ground_state": {"method": "r²SCAN", "program": "dft", "energy_above_hull_meV_per_atom": 26, "magnetic_order": "none"}, "notes_on_the_results": {"notes": ["By Löwdin's projections, O's p orbital along the axis of Vzz holds 1.68 electrons, and the two across it 1.65 each on average. These counts move charge from anions to cations, so they compare only between sites with like neighbours, and to about 0.03 electron. In our tests an imbalance of under 0.2 electron followed the gradient poorly.", "At Sr and Ta, a coarser mesh of k-points may change the gradient by up to a quarter, or by 0.04 × 10²¹ V/m² where it is small."]}, "run_times": {"this_property": ["r²SCAN single point with electric field gradients (19 atoms, 9×9×9 k-mesh): 7 s on 16 vCPUs (AMD EPYC).", "r²SCAN single point with electric field gradients (19 atoms, 7×7×7 k-mesh): 15 s on 4 vCPUs (AMD EPYC).", "r²SCAN single point (19 atoms, 7×7×7 k-mesh): 14 s on 4 vCPUs (AMD EPYC).", "Together these used 3.8 vCPU-minutes."]}}